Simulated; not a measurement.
{"formula": "Al2W3O12", "space_group": "Pbcn", "property": "relaxed structure and ground state", "method": {"name": "PBE+U (U = 6.2 eV on W)", "program": "dft", "in_general": "The crystal is relaxed with density functional theory in a plane-wave PAW code, using PBE+U, with spin. That is PBE, a GGA functional, with Dudarev's U of 2.4 eV on V, 2.8 eV on Cr, 3.9 eV on Mn, 3.5 eV on Fe, 3.32 eV on Co, 6.2 eV on Ni, 4.38 eV on Mo and 6.2 eV on W. DFT starts from a learned potential's guess (PET-MAD or PET-OMat) where that lies near the starting structure, and from the starting structure too where the guess goes far. A few collinear magnetic orders are tried wherever a moment survives, and the relaxation keeps the starting symmetry unless such an order, or an order of the orbitals, lowers it. All this is at 0 K, for perfectly ordered crystals, without zero-point energy, spin–orbit coupling or long-range dispersion forces. Each U acts on the metal's d orbitals, made orthogonal to its neighbours' orbitals. The values are those that Wang et al. use (2021, Sci. Rep. 11, 15496), but we refitted V's, Cr's and Fe's to measured enthalpies, since theirs act on other orbitals and are too strong on these. With a U the d electrons can settle in several states. So where a magnetic ion's electrons have a choice of orbitals, or a magnet has little or no gap, the DFT code searches for the lowest state within the cell. Where its orbitals have less symmetry than the crystal, the atoms are free to follow.", "caveats": ["The reference energies of O₂, F₂, Cl₂ and each metal with a U, and most values of U, were fitted to measured formation enthalpies, which may have included this crystal's."]}, "structure": {"cell": {"a": 12.843, "b": 9.184, "c": 9.269}, "sites": [["Al", "8d", 0.1182, 0.2502, 0.0331], ["W", "4c", 0, 0.5263, 0.25], ["W", "8d", 0.1446, 0.1067, 0.3846], ["O", "8d", 0.0227, 0.185, 0.4341], ["O", "8d", 0.0682, 0.3621, 0.8757], ["O", "8d", 0.092, 0.4131, 0.1582], ["O", "8d", 0.1394, 0.0857, 0.9123], ["O", "8d", 0.1648, 0.1415, 0.1966], ["O", "8d", 0.2455, 0.1852, 0.4923]], "relaxed_in": "PBE+U (U = 6.2 eV on W)", "starting_structure": "a calculated one from the Materials Project", "before_relaxation": {"space_group": "Pbcn", "cell": {"a": 12.608, "b": 9.087, "c": 9.165}, "sites": [["Al", "8d", 0.1197, 0.2502, 0.035], ["W", "4c", 0, 0.524, 0.25], ["W", "8d", 0.1449, 0.1025, 0.3806], ["O", "8d", 0.02, 0.1808, 0.4262], ["O", "8d", 0.0644, 0.365, 0.8827], ["O", "8d", 0.0966, 0.4091, 0.1653], ["O", "8d", 0.14, 0.0914, 0.9075], ["O", "8d", 0.1708, 0.1366, 0.1924], ["O", "8d", 0.2445, 0.1818, 0.4933]]}}, "values": {"volume_Å3_per_atom": 16.08, "density_g_per_cm3": 4.85, "formation_energy_eV_per_atom": -2.547, "band_gap_eV": 4.58, "least_direct_gap_eV": 4.63, "magnetic_order": "none"}, "notes_on_the_results": {"notes": ["Relaxed Al₂W₃O₁₂: space group Pbcn, 68 atoms in the primitive cell, 16.08 Å³ per atom, 4.85 g/cm³", "Neighbours: Al has 6 O at 1.89 to 1.93 Å [AlO₆ octahedron]. W1 and W2 have 4 O at 1.78 to 1.79 Å [WO₄ tetrahedron]. O1, O2, O3, O4, O5 and O6 have 1 W at 1.78 to 1.79 Å and 1 Al at 1.89 to 1.93 Å (W–O–Al 145 to 171°). The shortest Al–W distance is 3.53 Å.", "Formation energy: −2.547 eV per atom, from fcc Al (space group Fm-3m), W's fitted energy and O₂'s fitted energy.", "Magnetism: no moments survive from a start with parallel spins.", "Occupations of the d shells' natural orbitals, out of 1 for each spin, with U = 6.2 eV on W: W1, 0.37 × 3, 0.35 × 2 in both spins; W2, 0.38, 0.37 × 2, 0.35, 0.34 in both spins.", "Band gap (PBE+U): 4.58 eV, indirect, from Γ to a point near k = (0, 0.42, 0). At their nearest, the two edges' k-points lie 0.29 Å⁻¹ apart. The least direct gap is 4.63 eV, at Γ. Here k is in the reciprocal axes of the conventional cell."]}, "run_times": {"this_calculation": ["The learned potential PET-MAD, first guess at the structure, which DFT may not use (68 atoms): 32 s on 4 vCPUs (AMD EPYC).", "PBE+U single point, 2 runs (68 atoms): 18 s (8 k-points, spin-polarised) and 19 s (36 k-points) on 16 vCPUs (Intel Xeon).", "PBE+U relaxation (68 atoms, 8 k-points, 6 steps): 80 s on 16 vCPUs (AMD EPYC).", "PBE+U single point with band energies, 3 runs (68 atoms, 36 k-points): from 23 s (bands at 7 k-points) to 67 s (bands at 48 k-points) on 16 vCPUs (AMD EPYC), summing to 1.9 min.", "Together these used 65 vCPU-minutes."]}}